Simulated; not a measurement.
{"formula": "TlRu(SO4)2", "space_group": "C2/m", "property": "Bader charges", "method": {"name": "r²SCAN, with Bader's analysis of the density", "program": "our DFT code", "known_error": "In our tests on over 100 crystals, our DFT code's and VASP's mean charges of an element differed by 0.01 e in the median, and by about 0.3 e at most, in perchlorates, where our DFT code's match a calculation with all the electrons."}, "notes": ["Sites are numbered by element in the order of the structure's list, and are given only where an element's atoms differ by 0.05 e or more.", "A Bader charge is not an oxidation state: in a salt it's usually smaller, and in an alloy it also counts how the atoms share the space.", "Our own script averages the atoms' charges, and gives any maximum of the density on a bond between two like atoms of a non-metal or metalloid to those atoms.", "The values leave out spin–orbit coupling.", "The remaining notes are on the crystal's structure and ground state.", "The magnetic orders were compared without spin–orbit coupling, which is strong on Ru, and can change which is lowest.", "r²SCAN can choose the wrong magnetic order, or give one to a crystal that really has none."], "caution": "The crystal's structure or ground state is in some doubt; see the notes after the results.", "structure": {"cell": {"a": 8.13, "b": 5.192, "c": 8.215, "beta": 95.76}, "sites": [["Tl", "2a", 0, 0, 0], ["Ru", "2c", 0, 0, 0.5], ["S", "4i", 0.3791, 0, 0.6897], ["O", "4i", 0.2541, 0, 0.5478], ["O", "4i", 0.3179, 0, 0.8492], ["O", "8j", 0.0099, 0.2684, 0.3215]], "relaxed_in": "r²SCAN", "starting_structure": "a calculated one from the Alexandria database"}, "values": {"mean_charges_e": {"Tl": 0.9, "Ru": 1.72, "S": 4.05, "O": -1.34}, "charges_of_unlike_sites_e": {"O1": -1.35, "O2": -1.4, "O3": -1.31}, "mean_basin_volumes_Å3": {"Tl": 30.6, "Ru": 11.9, "S": 3.7, "O": 14.7}}, "ground_state": {"method": "r²SCAN", "program": "our DFT code", "energy_above_hull_meV_per_atom": 7, "magnetic_order": "antiferromagnetic"}, "notes_on_the_results": {"notes": ["The basins leave out 3% of the cell, where the density is under 0.001 electrons per bohr³.", "The remaining notes are on the crystal's structure and ground state.", "The crystal lies 7 meV per atom above another structure of this formula, one from our own calculations in space group R-3.", "Without a U, the gap in r²SCAN of a compound with moments on an open d shell can be several times too narrow."]}, "run_times": {"this_property": ["Our DFT code, r²SCAN single point with Bader charges (24 atoms, 128 k-points, spin-polarised): 74 s on 16 vCPUs (Intel Xeon)."]}}